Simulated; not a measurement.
{"formula": "Ag3RuF6", "space_group": "P2_1/c", "property": "Mössbauer parameters", "of": {"nucleus": "99Ru"}, "method": {"name": "r²SCAN", "program": "dft", "known_error": "In our tests its isomer shifts missed 11 measured ones by 0.06 mm/s on average, of a range of 1.9."}, "notes": ["The parameters are for atoms at rest. Velocities are for the γ ray of 89.4 keV. The coupling is eQVzz, for the excited level's tabulated quadrupole moment Q of +231 mb (Stone, IAEA, INDC(NDS)-0833, 2021).", "The hyperfine field rests on the calculated magnetic order, leaves out its orbital and dipolar parts, which can be as large, and isn't given as a value. In our tests on two oxides, with parallel spins, it was 0.9 and 2.9 times the measured one.", "The isomer shift is against Ru metal, from the density at the nucleus by a straight line that is fitted to the measured shifts of 11 sites. Four of those are complex ions, which we calculated in salts of our own choice. We haven't compared this nucleus's calculated couplings with measured ones.", "The gradients are those of the magnetic state, whose order, uneven filling of the orbitals or slight distortion can give a site a gradient or an asymmetry that the structure's symmetry forbids.", "The gradient at Ru depends on how its open d shell is filled, which spin–orbit coupling, left out here, can change. In our tests on four salts of Fe with nearly degenerate d orbitals, the splittings were mostly 1.6 to 3 times too large.", "The remaining notes are on the crystal's structure and ground state.", "r²SCAN can choose the wrong magnetic order, or give one to a crystal that really has none."], "caution": "The crystal's structure or ground state is in some doubt; see the notes after the results.", "values": {"sites": {"Ru": {"isomer_shift_mm_per_s": -0.78, "quadrupole_coupling_mm_per_s": -1.68, "Vzz_1e21_V_per_m2": -21.6, "asymmetry": 0.02, "Vzz_axis": "towards a neighbouring F", "contact_hyperfine_field_T": null}}}, "structure": {"cell": {"a": 5.858, "b": 6.105, "c": 9.23, "beta": 121.02}, "sites": [["Ag", "2a", 0, 0, 0], ["Ag", "4e", 0.196, 0.0811, 0.74], ["Ru", "2d", 0.5, 0, 0.5], ["F", "4e", 0.1595, 0.1643, 0.4436], ["F", "4e", 0.2756, 0.7327, 0.4268], ["F", "4e", 0.4158, 0.0502, 0.2652]], "relaxed_in": "r²SCAN", "starting_structure": "a calculated one from the Alexandria database"}, "ground_state": {"method": "r²SCAN", "program": "dft", "energy_above_hull_meV_per_atom": 41, "magnetic_order": "ferromagnetic", "kind_of_order_is_decided_in_this_method": false}, "notes_on_the_results": {"notes": ["At Ru the calculation gives a contact hyperfine field of −23.4 T, counted as positive along the crystal's net spin moment.", "By Löwdin's projections, Ru's d orbitals hold 6.26 electrons, and dxy + dx²−y² − (dxz + dyz)/2 − dz² is −0.74, with z along the axis of Vzz. These counts move charge from anions to cations, so they compare only between sites with like neighbours, and to about 0.03 electron. A positive imbalance makes Vzz more positive, but uneven p orbitals, which aren't counted, often outweigh it.", "The remaining notes are on the crystal's structure and ground state.", "The magnetic order is undecided, since the lowest states are too close to rank with confidence.", "Without a U, the gap in r²SCAN of a compound with moments on an open d shell can be several times too narrow.", "The ground state leaves out spin–orbit coupling, which is strong on Ru, and can change or remove the moments, and with them the order and any gap."]}, "run_times": {"this_property": ["r²SCAN single point with electric field gradients (20 atoms, 144 k-points, spin-polarised): 43 s on 16 vCPUs (AMD EPYC).", "r²SCAN single point (20 atoms, 144 k-points, spin-polarised): 52 s on 16 vCPUs (AMD EPYC).", "Together these used 25 vCPU-minutes."]}}